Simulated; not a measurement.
{"series": "Adsorption of compounds of Zr on fluorinated rutile TiO₂(110), with 5.2 terminal F and 5.2 bridging F per nm²", "what_changes": "the ligands", "about": "These values are gathered from the members' own records, and the series may have further members that aren't given here. A pair of members is compared in the methods that have both. The methods disagree on it if two put it in opposite orders, each by more than any stated margin, and it's otherwise too close to tell if one is within that margin. Signs are counted likewise. A percentage is null where the mean size is within the margin. Agreement between methods doesn't show that they're right.", "quantities": [{"quantity": "adsorption energy, in eV", "methods_and_checks": ["Plane-wave PAW DFT, with one adsorbate in a periodic slab's cell. A learned potential proposed the poses, r²SCAN+rVV10 relaxed the best, and the other functionals took its lowest structure, which they relaxed again on metals and left as it was elsewhere, so another form may be lower in them. Each value is for the lowest structure found in which the adsorbate stays whole, counted from the clean slab and the free adsorbate, and is negative for binding. A member that reacted in every start, or in effect in its lowest structure, is missing. Reactions weren't searched for and no barrier was calculated, so a member with no remark on a lower product may be only metastable too. Members can also differ in their cell, as each one's coverage shows, and unlike surfaces in their slab's thickness and in how fully they're ended."], "members": [{"member": "ZrCl4", "note": "0.9 per nm²; Cl bonded to the surface's Ti at 2.48 Å; counted from a metastable form of the clean slab; its class is unchecked against measurements", "r²SCAN+rVV10": -0.71, "rev-vdW-DF2": -0.44, "RPBE-D3": -0.22, "HSE06-D3": -0.81, "ωB97M-V": -0.71}, {"member": "Zr(NMe2)4", "note": "0.9 per nm²; Zr bonded to the surface's F at 2.11 Å; counted from a metastable form of the clean slab; the search also met a lower product of a reaction, at -4.58 eV in r²SCAN+rVV10; that product may have a partly filled band, so its energy may depend more than usual on the coverage; its class is unchecked against measurements; its own record has a doubt", "r²SCAN+rVV10": -2.85, "rev-vdW-DF2": -2.38, "RPBE-D3": -2.48, "HSE06-D3": -2.21}, {"member": "ZrCp(NMe2)3", "note": "0.9 per nm²; Zr bonded to the surface's F at 2.23 Å; counted from a metastable form of the clean slab; the search also met a lower product of a reaction, at -3.28 eV in r²SCAN+rVV10; that product may have a partly filled band, so its energy may depend more than usual on the coverage; its class is unchecked against measurements; its own record has a doubt", "r²SCAN+rVV10": -1.72, "rev-vdW-DF2": -1.36, "RPBE-D3": -1.44, "HSE06-D3": -1.39}, {"member": "Zr(NEtMe)4", "note": "0.7 per nm²; Zr bonded to the surface's F at 2.14 Å; counted from a metastable form of the clean slab; the search also met a lower product of a reaction, at -4.92 eV in r²SCAN+rVV10; that product may have a partly filled band, so its energy may depend more than usual on the coverage; its class is unchecked against measurements; its own record has a doubt", "r²SCAN+rVV10": -2.96, "rev-vdW-DF2": -2.45, "RPBE-D3": -2.58, "HSE06-D3": -2.32}], "agreement": {"margin": 0.05, "all methods": {"on_each_member's_sign": {"agree": 4, "disagree": 0}, "on_each_pair's_order": {"agree": 6, "disagree": 0}}, "rev-vdW-DF2 against r²SCAN+rVV10": {"on_each_member's_sign": {"agree": 4, "disagree": 0}, "on_each_pair's_order": {"agree": 6, "disagree": 0}, "mean_difference": 0.402, "mean_absolute_difference_as_percent_of_the_mean_size": 19.5, "mean_absolute_difference_in_changes_between_members_as_percent_of_their_mean_size": 10.5}, "RPBE-D3 against r²SCAN+rVV10": {"on_each_member's_sign": {"agree": 4, "disagree": 0}, "on_each_pair's_order": {"agree": 6, "disagree": 0}, "mean_difference": 0.38, "mean_absolute_difference_as_percent_of_the_mean_size": 18.4, "mean_absolute_difference_in_changes_between_members_as_percent_of_their_mean_size": 8.1}, "HSE06-D3 against r²SCAN+rVV10": {"on_each_member's_sign": {"agree": 4, "disagree": 0}, "on_each_pair's_order": {"agree": 6, "disagree": 0}, "mean_difference": 0.378, "mean_absolute_difference_as_percent_of_the_mean_size": 20.8, "mean_absolute_difference_in_changes_between_members_as_percent_of_their_mean_size": 32.1}}}]}